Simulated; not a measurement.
{"formula": "C5H5BrCuIN2", "space_group": "P2_1/c", "property": "electric field gradients and quadrupole couplings", "method": {"name": "r²SCAN+rVV10", "program": "dft", "known_error": "In our tests on 74 crystals, 83 quadrupole couplings of various elements lay typically 10% from the measured ones, and within 25% four times in five, though small ones can be far off."}, "notes": ["The gradients are for atoms at rest. Vzz is the tensor's principal value of largest size. A coupling is the size of eQVzz/h, for the isotope's tabulated quadrupole moment Q (Stone, IAEA, INDC(NDS)-0833, 2021). A site's number counts its element's sites in the structure's order.", "Spin–orbit coupling is left out, which can move the gradients at and beside I. In our tests it moved some heavy elements' by next to nothing, and Bi's in Bi₂Se₃ by over half.", "Our tests had no ²H, and no ¹⁴N in a molecule. Where water or a CH₃, NH₃ or NH₄ group turns, a measured coupling is an average, and can be far smaller.", "The remaining notes are on the crystal's structure and ground state.", "r²SCAN binds monovalent Cu in halides too weakly against divalent Cu and the metal, by 0.3 to 0.5 eV for each Cu atom in our tests against measurement. So it makes the real CuCl, CuBr and CuI unstable, and halides with less Cu too stable.", "r²SCAN+rVV10 puts Cu's and Ag's filled d levels too high, so such a compound's gap is typically 0.6 to 1.1 eV too narrow, and can close."], "caution": "Some of these results are doubtful; see the notes after them.", "structure": {"cell": {"a": 8.704, "b": 4.104, "c": 21.569, "beta": 97.64}, "sites": [["Cu", "4e", 0.0395, 0.1789, 0.207], ["C", "4e", 0.1698, 0.5404, 0.5968], ["C", "4e", 0.2799, 0.6291, 0.5597], ["C", "4e", 0.3502, 0.2519, 0.1632], ["C", "4e", 0.434, 0.54, 0.577], ["C", "4e", 0.4687, 0.1545, 0.1289], ["N", "4e", 0.2037, 0.1405, 0.149], ["N", "4e", 0.3829, 0.0485, 0.7138], ["H", "4e", 0.05, 0.6145, 0.5853], ["H", "4e", 0.2908, 0.5539, 0.2305], ["H", "4e", 0.4136, 0.7366, 0.3567], ["H", "4e", 0.4772, 0.5976, 0.2153], ["H", "4e", 0.4754, 0.1188, 0.9495], ["I", "4e", 0.1486, 0.1673, 0.3252], ["Br", "4e", 0.2194, 0.6471, 0.9834]], "relaxed_in": "r²SCAN+rVV10", "starting_structure": "a measured one from the Crystallography Open Database"}, "values": {"sites": {"Cu": {"Vzz_1e21_V_per_m2": -4.72, "asymmetry": 0.41, "Vzz_axis": "towards a neighbouring N", "isotope": "63Cu", "quadrupole_coupling_size_MHz": 25.1, "highest_NQR_line_MHz": 12.9}, "C1": {"Vzz_1e21_V_per_m2": -2.66, "asymmetry": 0.93}, "C2": {"Vzz_1e21_V_per_m2": 2.89, "asymmetry": 0.96}, "C3": {"Vzz_1e21_V_per_m2": 2.22, "asymmetry": 0.99}, "C4": {"Vzz_1e21_V_per_m2": 3.43, "asymmetry": 0.16}, "C5": {"Vzz_1e21_V_per_m2": 1.97, "asymmetry": 0.39}, "N1": {"Vzz_1e21_V_per_m2": -5.3, "asymmetry": 0.45, "isotope": "14N", "quadrupole_coupling_size_MHz": 2.62, "highest_NQR_line_MHz": 2.26}, "N2": {"Vzz_1e21_V_per_m2": -8.45, "asymmetry": 0.23, "isotope": "14N", "quadrupole_coupling_size_MHz": 4.18, "highest_NQR_line_MHz": 3.38}, "H1": {"Vzz_1e21_V_per_m2": 2.78, "asymmetry": 0.09, "isotope": "2H", "quadrupole_coupling_size_MHz": 0.192, "highest_NQR_line_MHz": 0.149}, "H2": {"Vzz_1e21_V_per_m2": 3.59, "asymmetry": 0.17, "isotope": "2H", "quadrupole_coupling_size_MHz": 0.248, "highest_NQR_line_MHz": 0.197}, "H3": {"Vzz_1e21_V_per_m2": 2.82, "asymmetry": 0.09, "isotope": "2H", "quadrupole_coupling_size_MHz": 0.195, "highest_NQR_line_MHz": 0.15}, "H4": {"Vzz_1e21_V_per_m2": 3.49, "asymmetry": 0.17, "isotope": "2H", "quadrupole_coupling_size_MHz": 0.241, "highest_NQR_line_MHz": 0.191}, "H5": {"Vzz_1e21_V_per_m2": 2.83, "asymmetry": 0.04, "isotope": "2H", "quadrupole_coupling_size_MHz": 0.196, "highest_NQR_line_MHz": 0.149}, "I": {"Vzz_1e21_V_per_m2": -22.4, "asymmetry": 0.75, "isotope": "127I", "quadrupole_coupling_size_MHz": 373, "highest_NQR_line_MHz": 103}, "Br": {"Vzz_1e21_V_per_m2": 76.3, "asymmetry": 0.05, "isotope": "79Br", "quadrupole_coupling_size_MHz": 570, "highest_NQR_line_MHz": 285}}}, "ground_state": {"method": "r²SCAN+rVV10", "program": "dft", "energy_above_hull_meV_per_atom": 239, "magnetic_order": "none"}, "notes_on_the_results": {"notes": ["By Löwdin's projections, Cu's d orbitals hold 9.86 electrons, and dxy + dx²−y² − (dxz + dyz)/2 − dz² is +0.02, with z along the axis of Vzz. These counts move charge from anions to cations, so they compare only between sites with like neighbours, and to about 0.03 electron. A positive imbalance makes Vzz more positive, but uneven p orbitals, which aren't counted, often outweigh it.", "Where the asymmetry is near 1, Vzz's sign and axis say little."]}, "run_times": {"this_property": ["r²SCAN+rVV10 single point with electric field gradients (60 atoms, 56 k-points): 41 s on 16 vCPUs (AMD EPYC).", "r²SCAN+rVV10 single point (60 atoms, 56 k-points): 48 s on 16 vCPUs (AMD EPYC).", "Together these used 24 vCPU-minutes."]}}